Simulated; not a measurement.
{"formula": "C2H13B11KNO", "space_group": "C2/m", "property": "lattice thermal conductivity", "of": {"temperature_K": 300}, "method": {"name": "the phonons' Boltzmann equation with three-phonon, four-phonon and isotope scattering, and wave-like tunnelling between branches, on forces from r²SCAN+rVV10", "program": "The DFT code, and phono3py 4.13, with our own scripts for the force constants, the four-phonon rates and the isotopes' scattering", "known_error": "In our test of r²SCAN near 300 K on 44 crystals that are bonded in three dimensions, it lay typically 13% above single crystals' measured values and 50% above polycrystals', and one in ten was off by a factor of 2. None of those was a metal or a magnet, or held hydrogen. Our first tests had four-phonon rates from the quartic constants alone. With this record's method, on r²SCAN's or r²SCAN+rVV10's forces from the DFT code, 68 crystals' conductivities near 300 K lay a median of 12% above their measured values, and missed them by a factor of 1.3 on average. Most of those have no molecular ion."}, "notes": ["The conductivity is a mean over directions, for the perfect lattice as it is at 0 K, whether or not that survives to this temperature.", "The force constants were fitted to the forces in 70 randomly displaced supercells, with Born charges found by perturbation theory with r²SCAN.", "The strongest bonds set the cubic forces' share, which says little of a loosely held atom.", "The carriers' medians are weighted by the heat that each mode carries, and that of the free path needn't be the product of the other two. These medians follow whichever modes still carry the heat, so more scattering can raise them.", "Branches are counted from the lowest at each wavevector.", "The phonons' mesh has 90 wavevectors, and a listed mode's share of the heat is that of all its equivalent wavevectors together. The modes nearest Γ also stand for the longer waves that the mesh misses, so their shares, and those of the lowest frequencies, depend on the mesh. The four-phonon rates are sampled at random, so the lifetime and share of a mode that is scattered mostly that way can be far off.", "Tunnelling between branches is in the conductivity, and is left out of the shares of the heat and of the medians.", "Hydrogen's zero-point motion is large, and its effect on the force constants is left out. In our test, r²SCAN gave LiH 1.5 times its measured conductivity, and NaH 3 times a pressed pellet's.", "An element's sites are numbered in the order in which the structure lists them.", "Wavevectors q are in the reciprocal axes of the conventional cell.", "The remaining notes are on the crystal's structure and ground state.", "The gap in r²SCAN+rVV10 is typically 20 to 30% too narrow, by our tests."], "caution": "Some of these results are doubtful; see the notes after them.", "values": {"conductivity_W_per_m_K": 0.51, "conductivity_by_axis_W_per_m_K": {"a": 0.52, "b": 0.43, "c": 0.61}, "principal_conductivities_W_per_m_K": [0.43, 0.46, 0.63], "isotopically_pure_conductivity_W_per_m_K": 0.51, "conductivity_in_100_nm_grains_W_per_m_K": 0.48, "conductivity_by_axis_within_one_100_nm_grain_W_per_m_K": {"a": 0.49, "b": 0.4, "c": 0.59}, "frequency_below_which_heat_is_carried_in_100_nm_grains_cm-1": {"50%": 42, "90%": 102}, "percent_of_heat_by_the_lowest_three_branches_in_100_nm_grains": 57, "lattice_thermal_diffusivity_mm2_per_s": 0.31, "isochoric_heat_capacity_MJ_per_m3_K": 1.62, "heat_carriers": {"median_free_path_nm": 4.3, "median_speed_km_per_s": 2.2, "median_lifetime_ps": 1.9, "percent_of_heat_capacity_that_carries_half_the_heat": 0.96}, "frequency_below_which_heat_is_carried_cm-1": {"50%": 39, "90%": 99}, "percent_of_heat_by_frequency_cm-1": {"0 to 20": 8, "20 to 40": 43, "40 to 60": 20, "60 to 80": 13, "80 to 100": 6, "100 to 120": 2, "120 to 140": 2, "140 to 160": 4, "over 160": 2}, "percent_of_heat_by_branch": {"1": 21, "2": 30, "3": 9, "4": 10, "5": 2, "6": 4, "7 to 174": 25}, "modes_that_carry_the_most_heat": [{"branch": 2, "at": "q = (0, 0, 1/3)", "equivalent_wavevectors": 2, "frequency_cm-1": 24, "speed_km_per_s": 2.6, "lifetime_ps": 7.7, "percent_of_heat": 5.7}, {"branch": 2, "at": "q = (0, 1/5, 0)", "equivalent_wavevectors": 2, "frequency_cm-1": 20, "speed_km_per_s": 2.6, "lifetime_ps": 11, "percent_of_heat": 5.4}, {"branch": 1, "at": "q = (1/3, 0, 0)", "equivalent_wavevectors": 2, "frequency_cm-1": 22, "speed_km_per_s": 2.6, "lifetime_ps": 5.5, "percent_of_heat": 4.3}, {"branch": 4, "at": "q = (1/3, 0, 0)", "equivalent_wavevectors": 2, "frequency_cm-1": 44, "speed_km_per_s": 3.5, "lifetime_ps": 2.8, "percent_of_heat": 3.9}, {"branch": 3, "at": "q = (0, 1/5, 0)", "equivalent_wavevectors": 2, "frequency_cm-1": 32, "speed_km_per_s": 4.1, "lifetime_ps": 3.1, "percent_of_heat": 3.7}, {"branch": 2, "at": "q = (1/3, 0, 0)", "equivalent_wavevectors": 2, "frequency_cm-1": 25, "speed_km_per_s": 2.2, "lifetime_ps": 5.6, "percent_of_heat": 3.2}, {"branch": 2, "at": "q = (1/3, 1/5, 0)", "equivalent_wavevectors": 4, "frequency_cm-1": 34, "speed_km_per_s": 2.4, "lifetime_ps": 3.0, "percent_of_heat": 3.1}, {"branch": 2, "at": "q = (0, 1/5, 1/3)", "equivalent_wavevectors": 4, "frequency_cm-1": 34, "speed_km_per_s": 2.9, "lifetime_ps": 2.0, "percent_of_heat": 3.0}], "heat_capacity_weighted_anharmonic_linewidth_percent_of_frequency": 3.9, "that_linewidth_without_four_phonon_scattering_percent": 1.8, "cubic_forces_at_classical_thermal_displacements_percent_of_harmonic": 15, "four_phonon_percent_of_heat_carrying_phonons_scattering": 32, "tunnelling_percent_of_conductivity": 39}, "structure": {"cell": {"a": 10.753, "b": 8.984, "c": 11.655, "beta": 102.14}, "sites": [["K", "4i", 0.2378, 0, 0.1537], ["B", "4i", 0.0609, 0, 0.7235], ["B", "4i", 0.1418, 0, 0.8728], ["B", "4i", 0.3801, 0, 0.8014], ["B", "8j", 0.1467, 0.16, 0.7853], ["B", "8j", 0.1547, 0.0995, 0.6425], ["B", "8j", 0.2062, 0.34, 0.2586], ["B", "8j", 0.2128, 0.4007, 0.1162], ["C", "4i", 0.2934, 0, 0.661], ["C", "4i", 0.3087, 0, 0.4562], ["O", "4i", 0.3674, 0, 0.3756], ["N", "4i", 0.3639, 0, 0.5699], ["H", "4i", 0.0519, 0, 0.3051], ["H", "4i", 0.0822, 0, 0.9486], ["H", "4i", 0.2045, 0, 0.4382], ["H", "4i", 0.4621, 0, 0.5935], ["H", "4i", 0.4924, 0, 0.8155], ["H", "8j", 0.0932, 0.2723, 0.7991], ["H", "8j", 0.1198, 0.1653, 0.5533], ["H", "8j", 0.1491, 0.2365, 0.2847], ["H", "8j", 0.1629, 0.3303, 0.032]], "relaxed_in": "r²SCAN+rVV10", "starting_structure": "a measured one from the Crystallography Open Database"}, "ground_state": {"method": "r²SCAN+rVV10", "program": "dft", "energy_above_hull_meV_per_atom": 202, "magnetic_order": "none"}, "notes_on_the_results": {"notes": ["The isotopes' scattering is by Tamura's formula, with each atom's density of modes from our own sum over 5,747 wavevectors, in place of phono3py's widths.", "The four-phonon rates are our own sum of the golden rule. Beside the quartic constants, their amplitude has the cubic ones in second order, which cancel much of the quartic term where stiff bonds swing. Here four-phonon scattering still gives much of the mean linewidth. Small errors in the fitted constants can spoil that cancellation, so the linewidth may be too high, and the conductivity too low.", "Resonances, which the three-phonon rates already count, are subtracted from the four-phonon ones, and a rate that then falls below zero is set to zero.", "The tunnelling is calculated without the isotopes' widths, since Tamura's formula overstates those in this crystal's very narrow bands.", "The direction of the lowest principal value lies along b.", "The conductivity may not be converged, since the mesh of phonons has only 90 wavevectors.", "The conductivity would be 34% higher without four-phonon scattering, and 1% lower in the relaxation-time approximation.", "Our own correction for the longest sound waves, which phono3py's mesh samples poorly, gives 12% of the conductivity.", "The grains' walls are taken to scatter every phonon. The conductivity in grains includes 0.20 W/(m K) of tunnelling, which was calculated again with the walls' scattering added to the modes' widths. The values by axis within one grain include tunnelling.", "Tunnelling isn't calculated again for the mean values without four-phonon scattering and with one isotope of each element, but is held at 0.20 W/(m K).", "By the fitted force constants, the lowest optical mode at Γ is 33 cm⁻¹, moving the atoms mostly along b, with 67% of its kinetic energy on B (18% on B7 and 15% on B4) and 16% on K; and the lowest mode of the waves that double the cell, at q = (0, 0, 1/2), is 14 cm⁻¹, moving the atoms mostly along b, with 69% of its kinetic energy on B (21% on B7 and 15% on B4) and 13% on K. Under 40 cm⁻¹ the fit can be off by tens of cm⁻¹, and can hide a weak instability. A mode can be low because its atoms are heavy, so these shares needn't show which atom is held most loosely.", "In its harmonic spectrum, by frozen waves, a mode at Γ or on the zone's boundary is too soft, beside the calculation's noise, to be sure of its frequency or that it's real."]}, "run_times": {"this_property": ["Drawing of randomly displaced supercells: 10 s on 4 vCPUs (Intel Xeon).", "r²SCAN+rVV10 single point, 74 runs: from 4 s (174 atoms, 2 k-points) to 38 s (290 atoms, 2 k-points) on 16 vCPUs, summing to 19 min.", "r²SCAN DFPT permittivity and Born charges with their ground state (58 atoms, 18 k-points, further k-points of its own for the field's response): 21 s on 16 vCPUs (Intel Xeon).", "phono3py and our own script, phonon Boltzmann transport with three-phonon scattering and randomly sampled four-phonon processes, after a fit of force constants to given forces (58 atoms, 90 three-phonon q-points): 55 min on 60 vCPUs (AMD EPYC).", "Together these used 60 vCPU-hours."]}}